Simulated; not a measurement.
{"formula": "V3ZnC2", "space_group": "P6_3/mmc", "property": "magnetic moments under pressure", "method": {"name": "r²SCAN, from cells of slightly less and more volume with the shape and atoms relaxed, at 0 K", "program": "dft", "known_error": "In our tests of r²SCAN on three strongly magnetic metals, the net moment's fall with pressure was within 12% of the measured one in two of them, but three times too small in YFe₂, and in 29 crystals whose d ln m/d ln V was 1 or more, another meta-GGA found no magnetic order in half, and typically differed by a factor of two in the rest."}, "caution": "The crystal's structure or ground state is in some doubt; see the notes after the results.", "structure": {"cell": {"a": 2.932, "c": 17.574}, "sites": [["V", "2a", 0, 0, 0], ["V", "4f", "1/3", "2/3", 0.1279], ["Zn", "2b", 0, 0, 0.25], ["C", "4f", "1/3", "2/3", 0.5707]], "relaxed_in": "r²SCAN", "starting_structure": "a calculated one from the Open Quantum Materials Database"}, "values": {"log_moment_slope_with_log_volume": 24.0, "hydrostatic_bulk_modulus_GPa": 192}, "ground_state": {"method": "r²SCAN", "program": "dft", "energy_above_hull_meV_per_atom": 21, "magnetic_order": "antiferromagnetic", "kind_of_order_is_decided_in_this_method": false}, "notes_on_the_results": {"notes": ["With 2% less and more volume (steps of 0.02 in ln V), and the shape and atoms relaxed, in the same magnetic order, the pressure changes by +4.04 and −3.65 GPa, which is a bulk modulus of 192 GPa. Each 1% of volume changes a by 0.28% and c by 0.43%.", "The integral of the spin density's size, which is 0.09 μB per atom, changes by −57.84% when squeezed and by +38.33% when stretched, so d ln m/d ln V is 24.04.", "The remaining notes are on the crystal's structure and ground state.", "The magnetic order is undecided, since the lowest states are too close to rank with confidence. DFT often gives a metal weak moments that the real one lacks, so this one's may not be real."]}, "run_times": {"this_property": ["r²SCAN relaxation in a fixed cell, 7 runs (24 atoms, 336 k-points, spin-polarised): from 39 s (2 steps) to 82 s (3 steps) on 16 vCPUs (AMD EPYC), summing to 7.5 min."]}}